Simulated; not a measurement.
{"formula": "CsScH2As2O8", "space_group": "P2_1/c", "property": "band gap", "method": {"name": "HSE06, without phonons or spin–orbit coupling, but for the values that name the coupling", "program": "dft"}, "structure": {"cell": {"a": 5.559, "b": 9.405, "c": 15.026, "beta": 95.66}, "sites": [["Cs", "4e", 0.2338, 0.0048, 0.3925], ["Sc", "4e", 0.2459, 0.0351, 0.8466], ["H", "4e", 0.243, 0.7076, 0.5378], ["H", "4e", 0.3279, 0.1916, 0.6718], ["As", "4e", 0.2143, 0.1499, 0.0595], ["As", "4e", 0.2785, 0.7503, 0.1892], ["O", "4e", 0.0713, 0.6308, 0.7123], ["O", "4e", 0.0749, 0.6141, 0.4241], ["O", "4e", 0.229, 0.5914, 0.2327], ["O", "4e", 0.2418, 0.1794, 0.9518], ["O", "4e", 0.2579, 0.7072, 0.0753], ["O", "4e", 0.2809, 0.183, 0.6062], ["O", "4e", 0.4102, 0.0317, 0.1063], ["O", "4e", 0.4374, 0.1955, 0.7792]], "relaxed_in": "r²SCAN", "starting_structure": "a measured one from the Crystallography Open Database"}, "values": {"band_gap_eV": 6.01, "gap_type": "direct", "valence_top_at": "Γ", "conduction_bottom_at": "Γ", "least_direct_gap_eV": 6.01, "band_gap_with_spin_orbit_eV": 6.01}, "ground_state": {"method": "r²SCAN", "program": "dft", "energy_above_hull_meV_per_atom": 0, "band_gap_eV": 4.79, "magnetic_order": "none"}, "notes_on_the_results": {"notes": ["Spin–orbit coupling doesn't change the gap in r²SCAN on this structure, and so is taken not to change HSE06's."], "on_the_method": {"known_error": "In our tests on 19 crystals other than halides to which it gave over 6 eV, HSE06 missed the measured gap, mostly an edge of absorption, by 0.65 eV on average, and was usually too narrow."}}, "run_times": {"this_property": ["HSE06 single point with band energies (56 atoms, 6 k-points, bands at 6 k-points): 88 s on 16 vCPUs (Intel Xeon).", "r²SCAN+SOC single point with band energies (56 atoms, 16 k-points, with a search for the band edges over many further k-points): 45 s on 16 vCPUs (AMD EPYC).", "Together these used 35 vCPU-minutes.", "Of these, the runs added for a study of the band edges with spin–orbit coupling (methods run: r²SCAN+SOC) used 12 vCPU-minutes.", "A calculation may also rest on runs that weren't added for it."]}}